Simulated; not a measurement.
{"formula": "ScCuGa5", "space_group": "P4/mmm", "property": "plasma frequency and Fermi velocity", "method": {"name": "r²SCAN", "program": "The DFT code and BoltzTraP2 26.3.1", "known_error": "In our tests on 28 metals, its plasma frequencies missed the measured ones by 13% in the median and were mostly too high, most of all in the magnets Fe and FeSn, at 1.7 and 2.6 times the measured."}, "notes": ["BoltzTraP2 interpolated the bands from 1086 irreducible k-points. The sums over the Fermi surface are at 300 K, without spin–orbit coupling. The plasma frequency is Drude's, unscreened. All electrons are taken to have one mean free path λ, which isn't calculated. Correlations that make electrons heavier are left out."], "values": {"plasma_frequency_eV": 6.27, "rms_fermi_velocity_1e5_m_per_s": 8.43, "resistivity_times_mean_free_path_1e-16_ohm_m2": 11.3, "lowest_plasma_frequency_eV": 5.37, "highest_plasma_frequency_eV": 6.68, "resistivity_times_mean_free_path_along_best_axis_1e-16_ohm_m2": 10.5, "resistivity_times_mean_free_path_along_worst_axis_1e-16_ohm_m2": 13.6}, "structure": {"cell": {"a": 4.219, "c": 6.547}, "sites": [["Sc", "1a", 0, 0, 0], ["Cu", "1b", 0, 0, 0.5], ["Ga", "1c", 0.5, 0.5, 0], ["Ga", "4i", 0, 0.5, 0.2956]], "relaxed_in": "r²SCAN", "starting_structure": "a calculated one from the Alexandria database"}, "ground_state": {"method": "r²SCAN", "program": "dft", "energy_above_hull_meV_per_atom": 30, "magnetic_order": "none"}, "notes_on_the_results": {"notes": ["The plasma frequency is 6.68 eV in the ab plane and 5.37 along c, with a root mean square of 6.27. On their own k-mesh, these sums have 0.35 states per eV and atom at the Fermi level.", "The resistivity times λ is 10.5 × 10⁻¹⁶ Ω m² in the ab plane and 13.6 along c, with a harmonic mean of 11.3."]}, "run_times": {"this_property": ["r²SCAN single point with band energies, 2 runs (7 atoms, 384 k-points): 16 s (bands at 75 k-points) and 18 s (bands at 168 k-points) on 4 vCPUs (AMD EPYC).", "r²SCAN single point with band energies, 5 runs (7 atoms, 384 k-points): from 6 s (bands at 420 k-points) to 12 s (bands at 1,086 k-points) on 16 vCPUs (AMD EPYC), summing to 43 s.", "BoltzTraP2, band interpolation and Boltzmann transport, 4 runs (7 atoms, 4 bands): from 11 s (75 irreducible k-points) to 17 s (1,086 irreducible k-points) on 4 vCPUs (AMD EPYC), summing to 55 s.", "Together these used 17 vCPU-minutes."]}}